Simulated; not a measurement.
{"formula": "Ce3Pd4Si4", "space_group": "Immm", "property": "electric field gradients and quadrupole couplings", "method": {"name": "r²SCAN", "program": "our DFT code", "known_error": "In our tests on 74 crystals, none a known magnet or with a U, 83 quadrupole couplings lay typically 10% from the measured ones, but small ones can be far off, and in four salts with nearly degenerate d orbitals Fe's Mössbauer splittings were mostly 1.6 to 3 times too large."}, "notes": ["The gradients are for atoms at rest. Vzz is the tensor's principal value of largest size. A coupling is the size of eQVzz/h, for the isotope's tabulated quadrupole moment Q (Stone, IAEA, INDC(NDS)-0833, 2021). A site's number counts its element's sites in the structure's order.", "Spin–orbit coupling is left out, which can move the gradients at and beside Ce. In our tests it moved some heavy elements' by next to nothing, and Bi's in Bi₂Se₃ by over half.", "The gradients are those of the magnetic state, whose order, uneven filling of the orbitals or slight distortion can give a site a gradient or an asymmetry that the structure's symmetry forbids. Where it makes a site's atoms differ, the largest is given. An NQR line leaves out the hyperfine field of that order, which would split it.", "The remaining notes are on the crystal's structure and ground state.", "r²SCAN leaves the 4f electron of trivalent Ce at the Fermi level, which can make an insulator a metal. A partly filled 4f shell has several states in r²SCAN, and a calculation can end in one that is up to 0.1 eV per atom above the lowest.", "r²SCAN can give a metal moments that are too large, or that the real one lacks, and can choose the wrong order."], "caution": "Some of these results are doubtful; see the notes after them.", "structure": {"cell": {"a": 4.174, "b": 4.253, "c": 24.52}, "sites": [["Ce", "2a", 0, 0, 0], ["Ce", "4j", 0.5, 0, 0.3535], ["Pd", "4i", 0, 0, 0.2488], ["Pd", "4j", 0.5, 0, 0.0981], ["Si", "4i", 0, 0, 0.4513], ["Si", "4j", 0.5, 0, 0.1974]], "relaxed_in": "r²SCAN", "starting_structure": "a calculated one from the Materials Project"}, "values": {"sites": {"Ce1": {"Vzz_1e21_V_per_m2": null}, "Ce2": {"Vzz_1e21_V_per_m2": null}, "Pd1": {"Vzz_1e21_V_per_m2": 0.59, "asymmetry": 0.75, "Vzz_axis": "along c", "isotope": "105Pd", "quadrupole_coupling_size_MHz": 9.48, "highest_NQR_line_MHz": 2.61}, "Pd2": {"Vzz_1e21_V_per_m2": 16.6, "asymmetry": 0.27, "Vzz_axis": "along a", "isotope": "105Pd", "quadrupole_coupling_size_MHz": 266, "highest_NQR_line_MHz": 78.6}, "Si1": {"Vzz_1e21_V_per_m2": 1.48, "asymmetry": 0.72}, "Si2": {"Vzz_1e21_V_per_m2": 0.56, "asymmetry": 0.45}}}, "ground_state": {"method": "r²SCAN", "program": "our DFT code", "energy_above_hull_meV_per_atom": 0, "magnetic_order": "antiferromagnetic"}, "notes_on_the_results": {"notes": ["In 10²¹ V/m², Vzz comes out as −2.72 (asymmetry 0.97) at Ce1 and −3.73 (asymmetry 0.29) at Ce2. That isn't given as a value, since the f shell may be partly filled, and this calculation can't be relied on for which of its orbitals are filled.", "At Pd1, a coarser mesh of k-points changes the gradient by 12%.", "By Löwdin's projections, Pd1's d orbitals hold 9.23 electrons, and dxy + dx²−y² − (dxz + dyz)/2 − dz² is 0.00, with z along the axis of Vzz; Pd2's d orbitals hold 9.24 electrons, and dxy + dx²−y² − (dxz + dyz)/2 − dz² is −0.09, with z along the axis of Vzz. These counts move charge from anions to cations, so they compare only between sites with like neighbours, and to about 0.03 electron. A positive imbalance makes Vzz more positive, but uneven p orbitals, which aren't counted, often outweigh it.", "The gradient at Pd1 and Pd2 is what is left of large parts that cancel. In our repeats of gradients over 0.3 × 10²¹ V/m² that passed our other checks, our DFT code's and VASP's sizes differed by over a quarter at 3 of 36 sites of Pd and 12 of 55 of Pt.", "At Si1 and Si2, a coarser mesh of k-points may change the gradient by up to a quarter, or by 0.04 × 10²¹ V/m² where it is small.", "Where the asymmetry is near 1, Vzz's sign and axis say little."]}, "run_times": {"this_property": ["Our DFT code, r²SCAN single point with electric field gradients, with its SCF unconverged, 3 runs (22 atoms, spin-polarised): from 15 min to 28 min (both of those: 210 k-points) on 16 vCPUs (AMD EPYC), summing to 71 min.", "Our DFT code, r²SCAN single point with electric field gradients, 2 runs (22 atoms, spin-polarised): 53 min (210 k-points) and 2.6 h (484 k-points) on 32 vCPUs (Intel Xeon).", "Our DFT code, r²SCAN single point, with its SCF unconverged (22 atoms, 196 k-points, spin-polarised): 41 min on 16 vCPUs (AMD EPYC).", "Our DFT code, r²SCAN single point (22 atoms, 196 k-points, spin-polarised): 63 min on 32 vCPUs (Intel Xeon).", "Together these used 176 vCPU-hours."]}}